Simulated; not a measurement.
{"formula": "YHfP2", "space_group": "R-3m", "property": "relaxed structure and formation energy", "method": {"name": "r²SCAN", "program": "dft", "known_error": "On compounds other than oxides and halides in our tests, it missed measured formation enthalpies by 0.06 eV per atom and volumes by 1.6% on average. Its competing phases and elements may have used any of our builds. Put on one zero, their energies agreed within 0.13 meV per atom in nine of ten, but about one magnetic run in fifty ended in another state."}, "notes": ["A learned potential took the relaxation's first steps, and DFT finished it. No distortion of lower symmetry was looked for, except any that an order of spins or orbitals brings, so the crystal may be unstable against one.", "The values with spin–orbit coupling rest on a further run, with no atom moved. All the others leave it out.", "The hull is built from a list of measured and predicted phases of these elements, in the same method. Most of those were relaxed by a learned potential and then loosely by DFT, which in a few left the potential's cell as it was.", "In our tests the cohesive energies of 22 transition metals missed by 0.4 eV per atom on average, and a compound carries its elements' errors in proportion.", "The states at the Fermi level are averaged over about 0.1 eV.", "The formation energy is relative to hcp Y (ferromagnetic in r²SCAN, unlike the real metal; the moments lower that metal by about 40 meV per Y atom), hcp Hf and black P (measured enthalpies usually start from red P or else from white P, which lies higher).", "Our list of phases has no other structure of this formula, so none was compared."], "structure": {"cell": {"a": 3.826, "c": 18.971}, "sites": [["Y", "3a", 0, 0, 0], ["Hf", "3b", 0, 0, 0.5], ["P", "6c", 0, 0, 0.2437]], "relaxed_in": "r²SCAN", "before_relaxation": {"source": "a calculated one from the Alexandria database", "space_group": "R-3m", "cell": {"a": 3.825, "c": 19.017}, "sites": [["Y", "3a", 0, 0, 0], ["Hf", "3b", 0, 0, 0.5], ["P", "6c", 0, 0, 0.2438]]}}, "values": {"formation_energy_eV_per_atom": -1.64, "energy_above_hull_meV_per_atom": 14, "cohesive_energy_eV_per_atom": 5.95, "band_gap_eV": 0.0, "states_at_fermi_level_per_eV_per_atom": 0.35, "unenhanced_sommerfeld_coefficient_mJ_per_K2_per_mol_of_atoms": 0.82, "density_g_per_cm3": 6.82, "volume_Å3_per_atom": 20.05, "magnetic_order": "none", "formation_energy_with_spin_orbit_eV_per_atom": -1.638, "band_gap_with_spin_orbit_eV": 0.0, "states_at_fermi_level_with_spin_orbit_per_eV_per_atom": 0.35, "dimensions_of_bonding": 3, "is_polar": false, "nearest_neighbours_Å": {"Hf–P": 2.65, "Y–P": 2.79}, "neighbours": {"Y": "6 P at 2.79 Å [YP₆ octahedron, angles 87 to 93°]", "Hf": "6 P at 2.65 Å [HfP₆ octahedron]", "P": "3 Hf at 2.65 Å and 3 Y at 2.79 Å"}, "shortest_distances_of_other_pairs_Å": {"Y–Y": 3.83, "Hf–Hf": 3.83, "Y–Hf": 3.86}, "lowest_mixture_of_other_formulas": [{"formula": "HfP", "space_group": "P6_3/mmc", "share_of_atoms": 0.5, "formation_energy_eV_per_atom": -1.437, "structure_is_from": "the Materials Project"}, {"formula": "YP", "space_group": "Fm-3m", "share_of_atoms": 0.5, "formation_energy_eV_per_atom": -1.872, "structure_is_from": "the Materials Project"}], "energy_above_that_mixture_meV_per_atom": 14}, "notes_on_the_results": {"notes": ["Through its 6 P, Y shares edges with 6 Y and 6 Hf, and corners with 6 Hf. Through its 6 P, Hf shares edges with 6 Y and 6 Hf, and corners with 6 Y.", "No lower state came from starting with parallel spins."]}, "run_times": {"relaxation_and_ground_state": ["The learned potential PET-MAD, first guess at the structure, which DFT may not use (4 atoms): 13 s on 4 vCPUs (AMD EPYC).", "r²SCAN single point, 4 runs (4 atoms): from 5 s (500 k-points, light settings) to 8 s (500 k-points, spin-polarised, light settings) on 4 vCPUs (AMD EPYC), summing to 27 s.", "r²SCAN relaxation (4 atoms, 500 k-points, 4 steps): 8 s on 4 vCPUs (AMD EPYC).", "r²SCAN relaxation (4 atoms, 2,916 k-points, 4 steps): 12 s on 16 vCPUs (AMD EPYC).", "r²SCAN single point with band energies (4 atoms, 500 k-points, bands at 300 k-points): 13 s on 4 vCPUs (AMD EPYC).", "r²SCAN single point with density of states (4 atoms, 1,728 k-points): 17 s on 4 vCPUs (AMD EPYC).", "r²SCAN+SOC single point with density of states (4 atoms, 1,728 k-points): 15 s on 16 vCPUs (AMD EPYC).", "Together these used 12 vCPU-minutes."]}}